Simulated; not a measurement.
{"formula": "ZnAlAsS", "space_group": "R3m", "property": "point defect", "of": {"defect": "Zn vacancy"}, "method": {"name": "HSE06 supercell at one k-point, with the atoms held where r²SCAN left them after a search in PBEsol, and corrected for its size", "program": "VASP 6.6.1, with our DFT code for the band gap and the permittivities, and pydefect 0.10.1 for the correction", "known_error": "This sort of defect wasn't checked systematically, but donors' levels deeper than 0.1 eV were 0.3 eV from measured ones on average, and anion vacancies' 0.5 eV; it binds localised holes less deeply than our study in r²SCAN, by up to 2 eV in the widest gaps."}, "notes": ["Charges from +2 to −2 were calculated, in a supercell of 48 atoms whose images lie 10.4 Å apart. There, at one mean-value k-point, away from Γ, VASP relaxed 19 defect structures with PBEsol, and then, with r²SCAN, the best at each charge that the defect held. A relaxation stops, often at its first step in the second functional, once it is predicted to gain under 4 meV more in the first or 8 meV in the second, and that gain is counted. One that runs out of steps may have up to 50 meV left. The size correction (after Kumagai and Oba) uses a static permittivity of 9.5 to 9.9 by axis.", "At a charge of 0 or above, the vacancy's holes can bond the anions around it in many ways. So further starting structures brought those anions together, or moved one towards the empty site. The most promising new structures, if any, were also relaxed in r²SCAN, and count where it finds them clearly lower. A still lower one isn't ruled out.", "The remaining notes are on the crystal's structure and ground state.", "The gap in r²SCAN is typically 20 to 30% too narrow, by our tests."], "caution": "Some of these results are doubtful; see the notes after them.", "values": {"host_band_gap_eV": 2.27, "stable_charges": [0, -1, -2], "further_charges_may_be_stable": true, "transition_levels": [{"charges": "0/-1", "above_valence_band_eV": null, "below_conduction_band_eV": null}, {"charges": "-1/-2", "above_valence_band_eV": 0.91, "below_conduction_band_eV": 1.36}]}, "structure": {"cell": {"a": 3.932, "c": 19.068}, "sites": [["Zn", "3a", 0, 0, 0], ["Al", "3a", 0, 0, 0.4972], ["As", "3a", 0, 0, 0.8733], ["S", "3a", 0, 0, 0.3762]], "relaxed_in": "r²SCAN", "starting_structure": "a calculated one from the Alexandria database"}, "ground_state": {"method": "r²SCAN", "program": "our DFT code", "energy_above_hull_meV_per_atom": 3, "magnetic_order": "none"}, "notes_on_the_results": {"notes": ["VASP then ran HSE06 on three of the defect's structures and on the perfect cell, with the atoms held. Those are the states that were stable in r²SCAN or might become so, and the hybrid hasn't tested any other charge. The valence-band top is the perfect cell's highest level, moved by r²SCAN's step from its k-point to the true top, and the gap of 2.3 eV is HSE06's by our DFT code.", "As the Fermi level rises through the gap, the defect's charge goes from 0 to −1, then −2. (0/−1) isn't settled: at a charge of 0, a further hole may well be held like the one before it, but this method can't show by how much. (−1/−2) lies 0.91 eV above the valence-band top and 1.36 eV below the conduction-band bottom. It isn't known whether the defect can turn positive.", "Counting from the valence-band top, the study from r²SCAN's energies, in the same gap, has (0/−1) not settled; (−1/−2) at 1.14 eV. That study's energy at a charge of −1 isn't plain r²SCAN's, whose self-interaction tends to spread a carrier. The trapped hole's energy is taken from its orbital, as calculated in the same structure without that carrier.", "At a charge of −2, its 3 nearest S (at first 2.41 Å away) move about 0.05 Å outwards, and its nearest As (at first 2.42 Å away) moves about 0.2 Å inwards. At a charge of −1, with one unpaired electron and 75% of the atoms' spin on one As, its 3 nearest S (at first 2.41 Å away) move by under 0.05 Å on average, and its nearest As (at first 2.42 Å away) moves about 0.2 Å outwards.", "With self-interaction taken out, the study in r²SCAN traps a hole 1.14 eV from the valence-band top, at a charge of −1. Methods can differ by half an eV or more on such a carrier, even on one structure.", "The study in r²SCAN has these doubts, which the hybrid hasn't tested. With the Fermi level at the valence-band top, Al on Zn's site and a distant vacancy of Al together cost 0.9 eV less, so there this vacancy may turn into such a pair."]}, "run_times": {"this_property": ["Our DFT code, r²SCAN single point (4 atoms, 108 k-points): 5 s on 4 vCPUs (AMD EPYC).", "Our DFT code, HSE06 single point (4 atoms, 108 k-points): 8 s on 16 vCPUs (AMD EPYC).", "Our DFT code, r²SCAN single point with band energies (4 atoms, 256 k-points, bands at 4 k-points): 6 s on 4 vCPUs (AMD EPYC).", "Our DFT code, r²SCAN DFPT Γ-point phonons, permittivity and Born charges with their ground state (4 atoms, 196 k-points, further k-points of its own for the field's response): 27 s on 4 vCPUs (AMD EPYC).", "pydefect, finite-size charge corrections, 26 runs: 2 to 4 s each on 4 vCPUs, summing to 67 s.", "Its runs, timed or not, include those on the perfect crystal, and the semilocal search for the defect's structures."]}}